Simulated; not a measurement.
{"formula": "ZnGaAlSe4", "space_group": "I-4", "property": "elastic stiffness", "method": {"name": "r²SCAN, from the stresses under strains of about 1% with the atoms relaxed, at 0 K", "program": "dft", "known_error": "In our tests of r²SCAN on semiconductors and insulators without moments, the bulk modulus was typically 6% from the measured one (167 crystals), and the shear modulus 4%, mostly too high (57)."}, "notes": ["The constants are the independent ones, in Voigt's notation, with x along a and y in the plane of a and b.", "The first three moduli are a polycrystal's, as Hill's means of Reuss's and Voigt's bounds, and they give the sound speeds and the Debye temperature. The hydrostatic bulk modulus is a single crystal's, in the limit of zero pressure. The minimum conductivity is Cahill's estimate of what vibrations alone would carry in the same solid fully disordered, at high temperature, and isn't the crystal's.", "An elastically stable crystal can still have unstable vibrations.", "The remaining notes are on the crystal's structure and ground state.", "The gap in r²SCAN is typically 20 to 30% too narrow, by our tests."], "caution": "The crystal's structure or ground state is in some doubt; see the notes after the results.", "values": {"bulk_modulus_GPa": 46.3, "shear_modulus_GPa": 27.5, "young_modulus_GPa": 68.9, "poisson_ratio": 0.25, "elastically_stable": true, "elastic_constants_GPa": {"C11": 70.8, "C12": 43.6, "C13": 30.6, "C33": 67.6, "C44": 34.0, "C66": 47.7, "C16": -0.1}, "density_g_per_cm3": 4.72, "hydrostatic_bulk_modulus_GPa": 46.1, "bulk_modulus_bounds_GPa": [46.1, 46.5], "shear_modulus_bounds_GPa": [24.9, 30.1], "universal_anisotropy_index": 1.1, "bulk_over_shear_modulus": 1.68, "young_moduli_along_x_y_z_GPa": [41.4, 41.4, 51.2], "linear_compressibilities_along_x_y_z_per_TPa": [6.31, 6.31, 9.08], "longitudinal_sound_speed_km_per_s": 4.19, "transverse_sound_speed_km_per_s": 2.41, "mean_sound_speed_km_per_s": 2.68, "debye_temperature_K": 277, "minimum_lattice_thermal_conductivity_W_per_m_K": 0.6}, "structure": {"cell": {"a": 5.456, "c": 11.304}, "sites": [["Zn", "2a", 0, 0, 0], ["Ga", "2c", 0, 0.5, 0.25], ["Al", "2d", 0, 0.5, 0.75], ["Se", "8g", 0.2343, 0.2373, 0.6211]], "relaxed_in": "r²SCAN", "starting_structure": "a calculated one from the Alexandria database"}, "ground_state": {"method": "r²SCAN", "program": "dft", "energy_above_hull_meV_per_atom": 10, "magnetic_order": "none"}, "notes_on_the_results": {"notes": ["The remaining notes are on the crystal's structure and ground state.", "Another structure of this formula, one from OQMD in space group I-4 too but with its atoms arranged differently, lies 9 meV per atom below the crystal."]}, "run_times": {"this_property": ["r²SCAN relaxation in a fixed cell for the elastic constants, 4 runs (7 atoms, 128 k-points, 5 steps): 12 to 25 s each on 16 vCPUs (AMD EPYC), summing to 74 s.", "r²SCAN relaxation in a fixed cell for the elastic constants (7 atoms, 128 k-points, 2 steps): 16 s on 4 vCPUs (AMD EPYC).", "Together these used 21 vCPU-minutes."]}}